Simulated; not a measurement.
{"formula": "Ba3ZnSb2O9", "space_group": "P6_3/mmc", "property": "relaxed structure and ground state", "method": {"name": "B3LYP", "program": "dft", "in_general": "The crystal is relaxed with density functional theory in a plane-wave PAW code, using B3LYP, a hybrid functional that was fitted to molecules, with a fifth of exact exchange, with spin. DFT starts from a learned potential's guess (PET-MAD or PET-OMat) where that lies near the starting structure, and from the starting structure too where the guess goes far. A few collinear magnetic orders are tried wherever a moment survives, and the relaxation keeps the starting symmetry unless such an order lowers it. All this is at 0 K, for perfectly ordered crystals, without zero-point energy, spin–orbit coupling, a Hubbard U or long-range dispersion forces. Here r²SCAN relaxes each crystal first and searches its magnetic orders. B3LYP then relaxes it again on a coarser k-mesh, and its energy is corrected to the usual mesh by the change that r²SCAN shows between the two. In HSE06, where we tested it, that leaves an error of about 2 meV per atom in an insulator, and up to 20 in a metal. Where both functionals give a crystal no moments and a gap of over 0.15 eV, and r²SCAN shows that the coarser mesh displaces its structure, that is corrected in the same way."}, "values": {"volume_Å3_per_atom": 14.91, "density_g_per_cm3": 6.42, "band_gap_eV": 4.1, "least_direct_gap_eV": 4.1, "magnetic_order": "none"}, "structure": {"cell": {"a": 5.933, "c": 14.67}, "sites": [["Ba", "2b", 0, 0, 0.25], ["Ba", "4f", "1/3", "2/3", 0.0877], ["Zn", "2a", 0, 0, 0], ["Sb", "4f", "1/3", "2/3", 0.6519], ["O", "6h", 0.5201, 0.0402, 0.25], ["O", "12k", 0.1705, 0.341, 0.5849]], "relaxed_in": "B3LYP", "starting_structure": "a measured one from the Crystallography Open Database", "before_relaxation": {"space_group": "P6_3/mmc", "cell": {"a": 5.854, "c": 14.45}, "sites": [["Ba", "2b", 0, 0, 0.25], ["Ba", "4f", "1/3", "2/3", 0.0898], ["Zn", "2a", 0, 0, 0], ["Sb", "4f", "1/3", "2/3", 0.6518], ["O", "6h", 0.5191, 0.0382, 0.25], ["O", "12k", 0.1693, 0.3386, 0.5843]]}}, "measured": ["Measured at an unlisted temperature: a = 5.854 Å and c = 14.450 Å (Lufaso et al., Chemistry of Materials, 2005; COD 4000605). The relaxed volume is 4.3% larger. In the measured cell, the relaxed fractional coordinates put every atom within 0.03 Å of its measured place."], "notes_on_the_results": {"notes": ["Relaxed Ba₃ZnSb₂O₉: space group P6_3/mmc, 30 atoms in the primitive cell, 14.91 Å³ per atom, 6.42 g/cm³", "Neighbours: Ba1 has 12 O (6 at 2.97 and 6 at 2.99 Å) [BaO₁₂ anticuboctahedron]. Ba2 has 12 O (6 at 2.97, 3 at 3.03 and 3 at 3.06 Å) [BaO₁₂ cuboctahedron]. Zn has 6 O at 2.15 Å [ZnO₆ octahedron]. Sb has 6 O (3 at 1.94 and 3 at 2.08 Å) [SbO₆ octahedron, angles 78 to 97°]. O1 has 2 Sb at 2.08 Å (87° apart) and 4 Ba (2 at 2.97 and 2 at 3.06 Å). O2 has 1 Sb at 1.94 Å, 1 Zn at 2.15 Å (Sb–O–Zn 175°) and 4 Ba (2 at 2.97, 1 at 2.99 and 1 at 3.03 Å). The shortest Sb–Sb distance is 2.88 Å, Ba–Sb 3.52 Å and Ba–Zn 3.66 Å.", "Elemental Sb couldn't be calculated in B3LYP, so there is no formation energy.", "Magnetism: no moments.", "r²SCAN had relaxed the crystal to 14.39 Å³ per atom.", "Band gap (B3LYP): 4.10 eV, direct, at Γ. On this structure r²SCAN's gap is 2.81 eV, and direct."]}, "run_times": {"this_calculation": ["r²SCAN single point, 2 runs (30 atoms): 11 s (18 k-points) and 31 s (32 k-points, spin-polarised) on 4 vCPUs (Intel Xeon).", "r²SCAN single point, 2 runs (30 atoms, 147 k-points): 8 to 16 s each on 16 vCPUs.", "r²SCAN relaxation (30 atoms, 32 k-points, 6 steps): 8 s on 16 vCPUs (AMD EPYC).", "B3LYP relaxation (30 atoms, 18 k-points, 6 steps): 1.7 min on 16 vCPUs (AMD EPYC).", "r²SCAN single point with band energies (30 atoms, 32 k-points, bands at 40 k-points): 11 s on 16 vCPUs (AMD EPYC).", "r²SCAN single point with band energies (30 atoms, 32 k-points, bands at 3 k-points): 16 s on 4 vCPUs (Intel Xeon).", "B3LYP single point (30 atoms, 32 k-points): 30 s on 16 vCPUs (AMD EPYC).", "Together these used 50 vCPU-minutes."]}}